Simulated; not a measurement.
{"solid": "Hf2Si", "about": "A crystal that was calculated as a possible film or rival in conductors' atomic layer deposition. It may be unstable, or no solid at these temperatures. It was relaxed from a database's structure, with no shaking. No other forms were searched, so this needn't be the lowest or the usual one.", "method": "Plane-wave PAW DFT, with no Hubbard U or spin–orbit coupling. rev-vdW-DF2 made the structures, and the other functionals are single points on those. Each energy had a search for lower electronic states, and is extrapolated to no smearing. optB88-vdW is close kin to rev-vdW-DF2, so their agreement shows little, and RPBE has no dispersion, which leaves layered and molecular crystals strained or unbound. Every functional's thermal terms come from rev-vdW-DF2's harmonic phonons (by phonopy), at a fixed volume, with no electronic, magnetic or configurational entropy. Melting, sublimation and other changes of phase are ignored.", "lab_check": "Against 26 measured enthalpies of formation of silicides and aluminides, the mean absolute error was 0.032 eV an atom (5.9% of the mean size) in rev-vdW-DF2, 0.046 (8.6%) in r²SCAN+rVV10, 0.049 (9.1%) in optB88-vdW and 0.026 (4.8%) in RPBE. In rev-vdW-DF2, 226 differences between them of over 0.1 eV an atom (0.29 on average) were 15% off, and 100% had the right sign. So rev-vdW-DF2 met our pass mark (0.07 eV an atom and 15%, with differences under 50% off and 85% right in sign). Other solids weren't checked.", "formation_in_eV_an_atom": {"from": "solid Hf and solid Si", "static_energy": {"rev-vdW-DF2": -0.724, "r²SCAN+rVV10": -0.81, "optB88-vdW": -0.671, "RPBE": -0.721}, "agreement_on_that": "The methods agree on the sign, and range over 0.14 eV an atom, or 19% of their mean.", "enthalpy_at_298_K": {"rev-vdW-DF2": -0.725, "r²SCAN+rVV10": -0.81, "optB88-vdW": -0.672, "RPBE": -0.722}, "free_energy_at_200_°C": {"rev-vdW-DF2": -0.705, "r²SCAN+rVV10": -0.791, "optB88-vdW": -0.652, "RPBE": -0.702}, "free_energy_at_300_°C": {"rev-vdW-DF2": -0.701, "r²SCAN+rVV10": -0.786, "optB88-vdW": -0.648, "RPBE": -0.698}, "free_energy_at_400_°C": {"rev-vdW-DF2": -0.697, "r²SCAN+rVV10": -0.782, "optB88-vdW": -0.644, "RPBE": -0.694}}, "in_rev-vdW-DF2": {"space_group": "I4/mcm (140)", "volume_in_Å³_an_atom": 18.5, "shortest_distances_in_Å": {"Hf–Hf": 2.902, "Hf–Si": 2.79, "Si–Si": 2.589}, "structure": {"cell": {"a_Å": 5.305, "b_Å": 5.305, "c_Å": 5.305, "alpha": 103.775, "beta": 103.775, "gamma": 121.586}, "fractional_positions": "Hf 0.3433 0.1567 0.5000; Hf 0.8433 0.3433 0.1867; Hf 0.6567 0.8433 0.5000; Hf 0.1567 0.6567 0.8133; Si 0.2500 0.2500 0.0000; Si 0.7500 0.7500 0.0000"}, "phonons": {"atoms_in_the_supercell": 24, "highest_in_cm⁻¹_with_no_LO–TO_splitting": 340, "zero_point_energy_in_eV_an_atom": 0.035, "entropy_at_298_K_in_J/K_a_mole_of_formula_units": 95.7}}, "run_times": ["rev-vdW-DF2 relaxation of a crystal (6 atoms): 48 s on 16 vCPUs (Intel Xeon).", "rev-vdW-DF2 single point, with a search for lower electronic states (6 atoms): 46 s on 16 vCPUs (Intel Xeon).", "r²SCAN+rVV10 single point, with a search for lower electronic states (6 atoms): 55 s on 16 vCPUs (Intel Xeon).", "optB88-vdW single point, with a search for lower electronic states (6 atoms): 19 s on 16 vCPUs (AMD EPYC).", "RPBE single point, with a search for lower electronic states (6 atoms): 23 s on 16 vCPUs (AMD EPYC).", "rev-vdW-DF2 forces for phonopy's finite displacements, in the DFT code (24 atoms): 52 s on 16 vCPUs (Intel Xeon)."]}